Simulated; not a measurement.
{"formula": "Mn2ScO6", "space_group": "P-31m", "property": "optical response and colour of a metal", "method": {"name": "r²SCAN+U (U = 1.7 eV on Mn)", "program": "dft", "known_error": "In our tests on 21 metals, its reflectance near 633 nm missed the measured one by 4 percentage points in the median, but by 19 to 28 in copper, TiN and AuAl₂, and in an earlier test by 38 in VN."}, "notes": ["The spectrum is that of independent particles, without local fields or spin–orbit coupling. The free electrons' damping isn't calculated, but taken as 0.1 eV. The transitions between bands are smeared by 0.1 eV, and their lifetimes, which would smooth peaks and dips, are left out.", "A reflectance is a flat surface's at normal incidence, and the colour is that of its mirror reflection in daylight. They and ε are means over polarisations. The film is free-standing and has that mean ε, and the sunlight is AM1.5G. The sphere is far smaller than the wavelength, and a value for a range is a mean over photon energy.", "These are the figures of the magnetic order that is given, and can change much with that order. The plasma energy and colour can be far off if the moments are false.", "The lowest plasmon is taken as the first energy at which ε₁ rises through zero with an ε₂ under 2, or under 5 if that zero is sharp. The strongest peak of energy loss can lie far higher.", "The remaining notes are on the crystal's structure and ground state.", "r²SCAN+U can choose the wrong magnetic order, or give one to a crystal that really has none."], "caution": "The crystal's structure or ground state is in some doubt; see the notes after the results.", "values": {"unscreened_plasma_energy_of_free_electrons_eV": 1.13, "least_unscreened_plasma_energy_over_polarisations_eV": 1.07, "polarisation_of_plasmon_and_onset": "along c", "lowest_plasmon_eV": 1.09, "interband_onset_eV": null, "width_of_clear_window_above_plasmon_eV": 0.0, "reflectance_percent": {"450 nm": 23, "550 nm": 19, "633 nm": 17, "650 nm": 17}, "permittivity_at_633_nm": {"ε1": 5.5, "ε2": 1.3}, "interband_ε2": {"0.5 eV": 13, "0.75 eV": 13, "1 eV": 3.7, "1.25 eV": 1.6, "1.5 eV": 2.5, "2 eV": 1.2, "3 eV": 2.6, "5 eV": 8.8}, "colour_CIELAB": {"L*": 51, "a*": -1, "b*": -8, "C*": 8}, "sunlight_absorbed_by_an_opaque_piece_percent": 78, "daylight_through_a_10_nm_film_percent": 84, "width_of_hyperbolic_range_eV": 0.0, "absorption_of_a_small_sphere_in_water_um2_per_um3": {"400 to 700 nm": 3.4, "700 to 1350 nm": 7.0}, "mean_interband_ε2_from_800_to_2500_nm": 6.5}, "structure": {"cell": {"a": 4.874, "c": 4.491}, "sites": [["Mn", "2c", "1/3", "2/3", 0], ["Sc", "1b", 0, 0, 0.5], ["O", "6k", 0.3553, 0, 0.2279]], "relaxed_in": "r²SCAN+U (U = 1.7 eV on Mn)", "starting_structure": "a calculated one from the Alexandria database"}, "ground_state": {"method": "r²SCAN+U", "program": "dft", "energy_above_hull_meV_per_atom": 82, "magnetic_order": "ferromagnetic"}, "notes_on_the_results": {"notes": ["The free electrons' plasma energy is 1.13 eV (1.1 across c and 1.2 along c). The plasmon is given for light polarised along c, where the crystal conducts best. That polarisation's ε₁ first rises through zero at 0.31 eV, but with an ε₂ of 8.7 that is too damped to count as a plasmon. The lowest zero that is sharp, or has little loss, is the plasmon at 1.09 eV. By axis, the lowest plasmons are: none under 8 eV (a zero at 0.28 eV is too damped) across c and 1.09 eV (a zero at 0.31 eV is too damped) along c.", "Up to 8 eV, the mean ε₂ of the transitions between bands has local peaks of 14 at 0.6 eV and 9.3 at 4.3 eV. For light polarised along c, the ε₂ of the transitions between bands is already over 1 at 0.3 eV, the lowest energy that is looked at, so no onset is given. But it falls under 1 higher up. Counting only energies below 5 eV, it stays there longest from 2.12 eV, and that stretch ends at 2.44 eV. It is over 1 at the plasmon, so no clear window, in which it would stay under 1, opens there.", "At 633 nm, depending on the polarisation, it reflects 19% across c and 13% along c, a contrast of 6 points.", "Between 0.5 and 5 eV, a small sphere of it in water absorbs with its most prominent peak at 1.01 eV, where its cross-section for each volume is 14 μm² per μm³ and ε is −2.3 + 4.7i for the polarisation that absorbs most. By 5 eV that cross-section has risen further, to 39. The sphere's plasmon needs ε₁ near −3.5 and a small ε₂.", "From 5.48 eV to 6.42 eV, ε₁ is negative for one polarisation and positive for another, and that is the widest of several such stretches. But to count as hyperbolic it has to be larger in size than ε₂ in both, and no such range is 0.05 eV wide. Within that stretch it comes nearest at 5.70 eV, where ε is −1.3 + 7.0i across c and 0.78 + 4.2i along c.", "The remaining notes are on the crystal's structure and ground state.", "The crystal comes out as a metal with its U, which suits insulators: a U favours moments, and an order of charges or orbitals that would open a gap can be missed."]}, "run_times": {"this_property": ["r²SCAN+U single point with independent-particle optics (9 atoms, 1,200 k-points, 47 empty bands, spin-polarised): 7.3 min on 16 vCPUs (AMD EPYC)."]}}